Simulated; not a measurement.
{"formula": "AuInO2", "space_group": "P6_3/mmc", "property": "band gap", "method": {"name": "HSE06, without phonons or spin–orbit coupling, but for the values that name the coupling", "program": "dft", "known_error": "In our tests on 31 oxides and halides of Zn, Cd, Ga, In, Ge, Sn or Sb, HSE06's gap was nearly always narrower than the measured one, by 0.55 eV on average."}, "notes": ["The change that spin–orbit coupling makes to the gap is from HSE06 made self-consistent with it."], "values": {"band_gap_eV": 1.06, "gap_type": "indirect", "valence_top_at": "M", "conduction_bottom_at": "Γ", "least_direct_gap_eV": 2.47, "least_direct_gap_at": "Γ", "band_gap_with_spin_orbit_eV": 0.96, "least_direct_gap_with_spin_orbit_eV": 2.27}, "structure": {"cell": {"a": 3.319, "c": 12.365}, "sites": [["Au", "2c", "1/3", "2/3", 0.25], ["In", "2a", 0, 0, 0], ["O", "4f", "1/3", "2/3", 0.0842]], "relaxed_in": "r²SCAN", "starting_structure": "a calculated one from the Materials Project"}, "ground_state": {"method": "r²SCAN", "program": "dft", "energy_above_hull_meV_per_atom": 26, "band_gap_eV": 0.29, "band_gap_with_spin_orbit_eV": 0.21, "magnetic_order": "none"}, "run_times": {"this_property": ["HSE06 single point with band energies, 2 runs (8 atoms): 8 s (50 k-points, bands at 1 k-point) and 9 s (192 k-points, bands at 4 k-points) on 16 vCPUs (AMD EPYC).", "HSE06+SOC single point with band energies (8 atoms, 50 k-points, bands at 1 k-point): 21 s on 16 vCPUs (AMD EPYC).", "Together these used 10 vCPU-minutes."]}}